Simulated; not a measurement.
{"formula": "C7H6AgNO2", "space_group": "Pna2_1", "property": "Bader charges", "method": {"name": "r²SCAN+rVV10, with Bader's analysis of the density", "program": "our DFT code", "known_error": "In our tests on over 100 crystals, our DFT code's and VASP's mean charges of an element differed by 0.01 e in the median, and by about 0.3 e at most, in perchlorates, where our DFT code's match a calculation with all the electrons."}, "notes": ["Sites are numbered by element in the order of the structure's list, and are given only where an element's atoms differ by 0.05 e or more.", "A Bader charge is not an oxidation state: in a salt it's usually smaller, and in an alloy it also counts how the atoms share the space.", "Our own script averages the atoms' charges, and gives any maximum of the density on a bond between two like atoms of a non-metal or metalloid to those atoms.", "The remaining notes are on the crystal's structure and ground state.", "r²SCAN+rVV10 puts Cu's and Ag's filled d levels too high, so such a compound's gap is typically 0.6 to 1.1 eV too narrow, and can close."], "structure": {"cell": {"a": 5.838, "b": 23.654, "c": 4.854}, "sites": [["Ag", "4a", 0.2099, 0.2329, 0.025], ["C", "4a", 0.015, 0.0958, 0.0796], ["C", "4a", 0.0478, 0.8656, 0.7838], ["C", "4a", 0.0928, 0.4144, 0.3336], ["C", "4a", 0.1327, 0.9474, 0.5035], ["C", "4a", 0.1541, 0.3309, 0.6346], ["C", "4a", 0.1547, 0.4527, 0.1314], ["C", "4a", 0.237, 0.3702, 0.413], ["O", "4a", 0.036, 0.6603, 0.2424], ["O", "4a", 0.2145, 0.7893, 0.1972], ["N", "4a", 0.109, 0.1782, 0.3551], ["H", "4a", 0.0338, 0.2023, 0.5058], ["H", "4a", 0.0704, 0.5815, 0.9383], ["H", "4a", 0.0374, 0.486, 0.0723], ["H", "4a", 0.0821, 0.9767, 0.3428], ["H", "4a", 0.1795, 0.1011, 0.9782], ["H", "4a", 0.2567, 0.1622, 0.4386]], "relaxed_in": "r²SCAN+rVV10", "starting_structure": "a measured one from the Crystallography Open Database"}, "values": {"mean_charges_e": {"Ag": 0.59, "C": 0.27, "O": -1.25, "N": -1.2, "H": 0.2}, "charges_of_unlike_sites_e": {"C1": -0.04, "C2": 0.34, "C3": -0.04, "C4": -0.04, "C5": 1.7, "C6": -0.03, "C7": -0.02, "H1": 0.49, "H2": 0.06, "H3": 0.05, "H4": 0.06, "H5": 0.09, "H6": 0.47}, "mean_basin_volumes_Å3": {"Ag": 21.4, "C": 10.1, "O": 14.7, "N": 12.5, "H": 5.4}}, "ground_state": {"method": "r²SCAN+rVV10", "program": "our DFT code", "energy_above_hull_meV_per_atom": 203, "magnetic_order": "none"}, "notes_on_the_results": {"notes": ["The remaining notes are on the crystal's structure and ground state.", "Its volume ends 5% smaller than in the measured structure from which it began. The calculation leaves out thermal and zero-point expansion."]}, "run_times": {"this_property": ["Our DFT code, r²SCAN+rVV10 single point with Bader charges (68 atoms, 60 k-points): 48 s on 16 vCPUs (AMD EPYC)."]}}